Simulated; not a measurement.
{"property": "core-level binding energies and their shifts (XPS)", "surface": "bare amorphous InGaZnO₄", "species": "HfCp(NMe2)3 ((cyclopentadienyl)tris(dimethylamido)hafnium), adsorbed whole. Its Hf is bonded to 1 O of the surface; 1 of its N is bonded to 1 Ga of the surface; 1 of its N is bonded to 1 Zn of the surface.", "structure_from": "r²SCAN+rVV10 in our DFT code relaxed it, after a search with a learned potential. It's the lowest structure found in which the adsorbate stays whole, and its reactions, which may lead lower, weren't searched for. In that functional it lies at -3.61 eV from the clean slab and the free adsorbate.", "series": ["Core levels after adsorption of compounds of Hf on bare amorphous InGaZnO₄, changing the ligands"], "slab": "The slab was cut from a glass that the learned potential PET-MAD-S 1.6 quenched from the melt, and that r²SCAN+rVV10 relaxed to zero stress. Its lower part is held, and carries three split water molecules. That potential placed the water, and annealed the slab, and r²SCAN+rVV10 then chose among several forms. Here its cell has 51 O, 12 Zn, 12 In, 12 Ga, 29 H, Hf, 11 C and 3 N in all, on 1.16 nm², which makes 0.86 of the added species per nm². This is one patch of 1.2 nm² of one glass, whose sites differ from each other and from other patches'.", "definition": "A binding energy is the energy that takes one electron out of that atom's core shell, with the other electrons relaxed and the nuclei held, as in the main line of an X-ray photoelectron spectrum (XPS). It counts from the clean face's vacuum level, with the substrate's own lines held where they are on the clean face, as spectra are aligned in practice. A measured spectrum counts from the sample's Fermi level, and so lies several eV lower, so it's the distances between the lines here, the substrate's included, that compare with one. A shift is this line less the other, so that a positive one is a higher binding energy. Its initial-state part is the change in the depth of the shell's Kohn–Sham level without a hole, and its final-state part is the rest, which is negative where the hole is better screened. Satellites, multiplets and vibrations are left out.", "method": "Plane-wave PAW DFT in VASP 6.6.1, in r²SCAN, HSE06 and PBEsol, all on that one structure, with a cutoff of 450 eV, real-space projectors, Gaussian smearing of 0.05 eV, the Γ point, and the Coulomb kernel cut off across the vacuum. The PAW files are O, Zn, In_d, Ga_d, H, Hf_sv_GW, C and N_GW. Each energy is the difference of two self-consistent total energies, with and without the hole (ΔSCF). The hole is spherical and has no spin, and the rest of the core is frozen. The runs have no spin. The electron leaves the slab. Our own classical correction turns the thin slab, with a hole in every cell, into a thick solid with one hole. It treats the hole as a charge in a layered dielectric (after Komsa and Pasquarello, Phys. Rev. Lett. 110, 095505, 2013), whose permittivity is the slab's own answer to a field in r²SCAN. With a hole the bands' fillings are held, with few or no empty bands, so VASP's warnings of too few bands and of their order are expected. The energy is minimised until a step gains under 3 meV, or for at most 16 steps (twice, if those still gain over 30), in PBEsol from the ground state's orbitals, and then in each other functional from the last one's. That aims at the state which grows out of the ground state, though where the hole pulls an empty level down, electrons can drift into it. Charges are Bader's, from critic2, and count the hole's own. They're only a rough guide to a shift, since a hole makes its atom's basin swell, and the border between two atoms of one element moves easily. So a species' gain of Bader electrons overstates what the hole draws from the slab, most of all where its atom is bonded to the surface. A bond here is a distance within about 0.4 Å of the sum of two covalent radii.", "scale": "The calculation gives only differences, so each functional is made to match one measured line of each element, which no shift depends on: Hf 4f7/2 at 14.2 eV from the Fermi level in hafnium (as given by the X-Ray Data Booklet), with HSE06 made to match r²SCAN on HfCl4 gas instead; N 1s at 405.52 eV in NH3 gas (as given by Jana and Herbert, 2023); C 1s at 290.84 eV in CH4 gas (as given by Wang and Chong, 2025); Zn 2p3/2 at 1021.8 eV from the Fermi level in zinc (as given by the X-Ray Data Booklet), with HSE06 made to match r²SCAN on ZnMe2 gas instead; O 1s at 539.9 eV in H2O gas (as given by Ozaki et al., 2016); Ga 2p3/2 at 1116.4 eV from the Fermi level in gallium (as given by the X-Ray Data Booklet), with HSE06 made to match r²SCAN on GaMe3 gas instead; In 3d5/2 at 443.9 eV from the Fermi level in indium (as given by the X-Ray Data Booklet), with HSE06 made to match r²SCAN on InMe3 gas instead. ", "known_errors": "Our lab check was on OH, water and small molecules on oxides, half of them on TiO₂. r²SCAN missed 14 measured shifts between two lines of one element in one sample by 0.30 eV on average, or 11% of their mean size (HSE06 by 0.31 eV and PBEsol by 0.29 eV), and by 1.1 at most, and had the right sign in 14 of the 14 of 0.2 eV or more. It missed 4 distances between lines of unlike elements by 0.34 eV on average, or 0.16% (HSE06 by 0.26 eV and PBEsol by 0.53 eV), and by 0.5 at most. That met our own marks. It had no case like this one, with such a species on this sort of substrate, so these values' errors may be larger. A transition metal's own line in a compound is less sure: r²SCAN missed 6 measured shifts of Ti, Cr, Fe and Co between gases by 0.45 eV on average, or 18% (HSE06 by 0.30 eV). The scale of Hf, Zn, Ga and In is set in a metallic crystal, and carries over to other materials less well. On such scales r²SCAN's binding energies of gases were off from measurements by -0.1 to +0.1 eV for Sn, -1.2 to -0.3 eV for Ti, -1.1 to -0.3 eV for Cr, +0.3 to +0.4 eV for Fe and +0.2 to +0.9 eV for Co (at most 0.3%), and no other element was tested. A distance between such a line and another element's has that error too, and shifts between like compounds should be surer. On the molecules by which we chose the PAW files, r²SCAN's shifts differed on average from those of all-electron PySCF, whose whole core relaxes, by 0.04 eV for Hf (2%; 3 molecules; 0.25 eV in the final-state part alone), 0.04 eV for N (1%; 8 molecules; 0.02 eV in the final-state part alone), 0.05 eV for C (1%; 10 molecules; 0.03 eV in the final-state part alone), 0.14 eV for Zn (6%; 3 molecules; 0.29 eV in the final-state part alone), 0.03 eV for O (2%; 8 molecules; 0.05 eV in the final-state part alone), 0.04 eV for Ga (2%; 4 molecules; 0.29 eV in the final-state part alone) and 0.04 eV for In (2%; 3 molecules; 0.08 eV in the final-state part alone). In tests on a few insulators and semiconductors, a line moved by 0.03 eV on average and 0.16 at most with the holes twice as far apart, at the same coverage (21 holes, in PBEsol); by 0.03 eV on average and 0.10 at most with a thicker slab (9 holes, in PBEsol); by 0.01 eV on average and 0.08 at most with a finer k-mesh (15 holes, in PBEsol); by 0.03 eV on average and 0.13 at most with a cutoff of 600 eV and exact projectors (9 holes, in r²SCAN). Between our thin slabs of one compound, the distance of the substrate's own lines from each other varies by up to about 0.4 eV (0.7 in SrTiO₃). No shift of a surface species from a free molecule was checked against measurements, and such a one also has the error of the face's vacuum level. The lines are for this coverage, and include the field of the species in the other cells. In three PBEsol tests outside metals, a quarter of the coverage moved a line by 0.14 to 0.37 eV, or 14 to 27% of the species' change to the vacuum level. A line also depends on its structure: bonds 0.02 Å shorter moved one molecule's Hf 4f by 0.22 eV.", "substrate": {"about": "Its own lines are of a hole on one atom near the clean slab's middle, which is only 5 Å under its outermost atoms, moved by their initial-state shifts to the mean of that element's atoms there.", "binding_energy_eV": {"In 3d5/2": {"r²SCAN": 450.38, "HSE06": 450.5, "PBEsol": 450.19}, "Ga 2p3/2": {"r²SCAN": 1123.01, "HSE06": 1123.15, "PBEsol": 1122.76}, "Zn 2p3/2": {"r²SCAN": 1027.16, "HSE06": 1027.3, "PBEsol": 1027.0}, "O 1s": {"r²SCAN": 536.04, "HSE06": 536.05, "PBEsol": 536.09}}, "standard_deviation_of_those_atoms'_levels_in_r²SCAN_eV": {"In": 0.25, "Ga": 0.2, "Zn": 0.23, "O": 0.27}, "electronic_permittivity_in_the_slab's_middle_in_r²SCAN": 4.2, "change_of_the_vacuum_level_from_the_clean_face's_in_r²SCAN_eV": -1.33}, "lines": [{"line": "Hf 4f7/2", "atom": "Hf1", "which_is": "Hf in HfCp(NMe2)3, bonded to 3 N and 5 C, and to O of the surface", "atoms_like_it_with_itself": 1, "bond_lengths_ang": {"N": [2.08, 2.25, 2.35], "C": [2.49, 2.49, 2.52, 2.53, 2.54], "surface O": [2.09]}, "height_over_the_clean_face's_outermost_heavy_atom_ang": 1.2, "binding_energy_eV": {"r²SCAN": 21.84, "HSE06": 21.83, "PBEsol": 21.46}, "shifts": [{"from": "free HfCp(NMe2)3's Hf bonded to 3 N and 5 C", "eV": {"r²SCAN": 1.39, "HSE06": 1.45, "PBEsol": 1.29}, "initial-state_part_in_r²SCAN_eV": 2.32, "final-state_part_in_r²SCAN_eV": -0.93}], "in_r²SCAN": {"bader_charge_without_and_with_the_hole_e": [2.36, 2.31], "species'_gain_of_bader_electrons_with_the_hole": 0.25, "correction_for_the_hole's_images_already_included_eV": 3.12}}, {"line": "N 1s", "atom": "N2", "which_is": "N in HfCp(NMe2)3, bonded to 2 C and Hf, and to Ga of the surface", "atoms_like_it_with_itself": 1, "bond_lengths_ang": {"C": [1.47, 1.48], "Hf": [2.35], "surface Ga": [1.99]}, "height_over_the_clean_face's_outermost_heavy_atom_ang": -0.1, "binding_energy_eV": {"r²SCAN": 404.13, "HSE06": 404.24, "PBEsol": 404.22}, "shifts": [{"from": "free HfCp(NMe2)3's N bonded to 2 C and Hf (the mean of 3 such atoms, at 402.88 eV in r²SCAN, which lie from 402.71 to 402.98)", "eV": {"r²SCAN": 1.25, "HSE06": 1.37, "PBEsol": 1.14}, "initial-state_part_in_r²SCAN_eV": 2.36, "final-state_part_in_r²SCAN_eV": -1.11}], "in_r²SCAN": {"bader_charge_without_and_with_the_hole_e": [-1.26, -1.2], "species'_gain_of_bader_electrons_with_the_hole": 0.24, "correction_for_the_hole's_images_already_included_eV": 2.94}}, {"line": "C 1s", "atom": "C3", "which_is": "C in HfCp(NMe2)3, bonded to 3 H and N", "atoms_like_it_with_itself": 6, "bond_lengths_ang": {"H": [1.08, 1.1, 1.1], "N": [1.48]}, "height_over_the_clean_face's_outermost_heavy_atom_ang": 1.2, "binding_energy_eV": {"r²SCAN": 291.02, "HSE06": 291.08, "PBEsol": 290.92}, "shifts": [{"from": "free HfCp(NMe2)3's C bonded to 3 H and N", "eV": {"r²SCAN": 0.27, "HSE06": 0.32, "PBEsol": 0.19}, "initial-state_part_in_r²SCAN_eV": 1.29, "final-state_part_in_r²SCAN_eV": -1.02}], "in_r²SCAN": {"bader_charge_without_and_with_the_hole_e": [0.33, -0.8], "species'_gain_of_bader_electrons_with_the_hole": 0.15, "range_of_the_like_atoms'_initial-state_shifts_from_this_one_eV": [-0.26, 0.53], "correction_for_the_hole's_images_already_included_eV": 3.05}}, {"line": "N 1s", "atom": "N4", "which_is": "N in HfCp(NMe2)3, bonded to 2 C and Hf, and to Zn of the surface", "atoms_like_it_with_itself": 1, "bond_lengths_ang": {"C": [1.47, 1.48], "Hf": [2.25], "surface Zn": [2.06]}, "height_over_the_clean_face's_outermost_heavy_atom_ang": 0.6, "binding_energy_eV": {"r²SCAN": 404.28, "HSE06": 404.37, "PBEsol": 404.39}, "shifts": [{"from": "free HfCp(NMe2)3's N bonded to 2 C and Hf (the mean of 3 such atoms, at 402.88 eV in r²SCAN, which lie from 402.71 to 402.98)", "eV": {"r²SCAN": 1.41, "HSE06": 1.5, "PBEsol": 1.31}, "initial-state_part_in_r²SCAN_eV": 2.52, "final-state_part_in_r²SCAN_eV": -1.11}], "in_r²SCAN": {"bader_charge_without_and_with_the_hole_e": [-1.26, -1.19], "species'_gain_of_bader_electrons_with_the_hole": 0.23, "correction_for_the_hole's_images_already_included_eV": 3.0}}, {"line": "N 1s", "atom": "N5", "which_is": "N in HfCp(NMe2)3, bonded to 2 C and Hf", "atoms_like_it_with_itself": 1, "bond_lengths_ang": {"C": [1.45, 1.46], "Hf": [2.08]}, "height_over_the_clean_face's_outermost_heavy_atom_ang": 1.6, "binding_energy_eV": {"r²SCAN": 403.27, "HSE06": 403.3, "PBEsol": 403.41}, "shifts": [{"from": "free HfCp(NMe2)3's N bonded to 2 C and Hf (the mean of 3 such atoms, at 402.88 eV in r²SCAN, which lie from 402.71 to 402.98)", "eV": {"HSE06": 0.43, "PBEsol": 0.33}, "initial-state_part_in_r²SCAN_eV": 1.43, "final-state_part_in_r²SCAN_eV": -1.04}], "in_r²SCAN": {"bader_charge_without_and_with_the_hole_e": [-1.26, -1.2], "species'_gain_of_bader_electrons_with_the_hole": 0.17, "correction_for_the_hole's_images_already_included_eV": 3.12}}, {"line": "C 1s", "atom": "C6", "which_is": "C in HfCp(NMe2)3, bonded to H, 2 C and Hf", "atoms_like_it_with_itself": 5, "bond_lengths_ang": {"H": [1.08], "C": [1.41, 1.41], "Hf": [2.53]}, "height_over_the_clean_face's_outermost_heavy_atom_ang": 2.7, "binding_energy_eV": {"r²SCAN": 290.79, "HSE06": 290.92, "PBEsol": 290.76}, "shifts": [{"from": "free HfCp(NMe2)3's C bonded to H, 2 C and Hf", "eV": {"r²SCAN": 0.86, "HSE06": 0.89, "PBEsol": 0.78}, "initial-state_part_in_r²SCAN_eV": 1.64, "final-state_part_in_r²SCAN_eV": -0.78}], "in_r²SCAN": {"bader_charge_without_and_with_the_hole_e": [-0.23, -1.26], "species'_gain_of_bader_electrons_with_the_hole": 0.15, "correction_for_the_hole's_images_already_included_eV": 3.27}}, {"line": "Zn 2p3/2", "atom": "Zn7", "which_is": "surface Zn bonded to 3 O, and to N of the species", "atoms_like_it_with_itself": 1, "bond_lengths_ang": {"O": [1.95, 1.96, 2.09], "species N": [2.06]}, "height_over_the_clean_face's_outermost_heavy_atom_ang": -1.5, "binding_energy_eV": {"r²SCAN": 1027.15, "HSE06": 1027.26, "PBEsol": 1027.0}, "shifts": [{"from": "the substrate's own line", "eV": {"r²SCAN": -0.01, "HSE06": -0.04, "PBEsol": 0.0}, "initial-state_part_in_r²SCAN_eV": 0.11, "final-state_part_in_r²SCAN_eV": -0.12}], "in_r²SCAN": {"bader_charge_without_and_with_the_hole_e": [1.26, 1.83], "correction_for_the_hole's_images_already_included_eV": 2.82}}, {"line": "O 1s", "atom": "O8", "which_is": "surface O bonded to 2 Ga, and to Hf of the species", "atoms_like_it_with_itself": 1, "bond_lengths_ang": {"Ga": [1.83, 2.12], "species Hf": [2.09]}, "height_over_the_clean_face's_outermost_heavy_atom_ang": -0.2, "binding_energy_eV": {"r²SCAN": 535.93, "HSE06": 535.94, "PBEsol": 536.01}, "shifts": [{"from": "the substrate's own line", "eV": {"r²SCAN": -0.1, "HSE06": -0.11, "PBEsol": -0.08}, "initial-state_part_in_r²SCAN_eV": -0.17, "final-state_part_in_r²SCAN_eV": 0.07}], "in_r²SCAN": {"bader_charge_without_and_with_the_hole_e": [-1.3, -0.8], "correction_for_the_hole's_images_already_included_eV": 2.92}}, {"line": "Ga 2p3/2", "atom": "Ga9", "which_is": "surface Ga bonded to 4 O, and to N of the species", "atoms_like_it_with_itself": 1, "bond_lengths_ang": {"O": [1.85, 1.9, 1.96, 2.12], "species N": [1.99]}, "height_over_the_clean_face's_outermost_heavy_atom_ang": -1.7, "binding_energy_eV": {"r²SCAN": 1122.82, "HSE06": 1122.96, "PBEsol": 1122.57}, "shifts": [{"from": "the substrate's own line", "eV": {"r²SCAN": -0.19, "HSE06": -0.19, "PBEsol": -0.19}, "initial-state_part_in_r²SCAN_eV": -0.22, "final-state_part_in_r²SCAN_eV": 0.03}], "in_r²SCAN": {"bader_charge_without_and_with_the_hole_e": [1.84, 2.19], "correction_for_the_hole's_images_already_included_eV": 2.81}}], "agreement_of_the_functionals": {"shifts_whose_sign_they_agree_on": 7, "shifts_whose_sign_they_disagree_on": 0, "other_shifts_within_0.1_eV_of_zero_in_one_or_more": 2, "their_mean_span": "0.11 eV, or 17% of the shifts' mean size"}, "clean_face's_top_atoms'_binding_energies_in_r²SCAN_eV": ["Ga bonded to 4 O, 2.5 Å deep: 1122.68", "Ga bonded to 4 O, 1.2 Å deep: 1123.17", "Zn bonded to 3 O, 3.0 Å deep: 1027.48", "Zn bonded to 3 O, 1.9 Å deep: 1028.13", "O bonded to Ga and In, 0.0 Å deep: 535.19", "O bonded to 2 Ga and Zn, 3.1 Å deep: 536.43", "O bonded to Zn and 2 Ga, 0.9 Å deep: 537.14", "O bonded to Ga, Zn and In, 2.0 Å deep: 536.06", "O bonded to Ga, Zn and In, 2.1 Å deep: 536.50", "O bonded to 3 Ga, 2.8 Å deep: 535.98", "O bonded to 3 Ga, 1.5 Å deep: 537.15", "O bonded to 2 Ga, 0.4 Å deep: 535.70"], "structure": {"about": "In Å, with z along the outward normal. The atoms with lines are numbered, and the rest of the species and the slab's nearest atoms follow.", "cell_ang": [[10.829, 0.0, 0.0], [0.318, 10.751, 0.0], [0.0, 0.0, 26.0]], "atoms": ["Hf1 0.00 0.00 0.00", "N2 -1.88 -0.30 -1.38", "C3 2.43 2.11 -0.09", "N4 1.97 0.84 -0.69", "N5 -0.73 1.91 0.34", "C6 0.89 -1.83 1.50", "Zn7 1.70 1.19 -2.70", "O8 0.39 -1.48 -1.43", "Ga9 -0.79 -0.67 -3.00", "C 1.29 -0.62 2.10", "C 0.14 0.08 2.52", "C -0.99 -0.70 2.17", "C -0.52 -1.89 1.55", "H 2.31 -0.27 2.22", "H 0.13 1.04 3.00", "H -2.02 -0.45 2.35", "H -1.13 -2.69 1.16", "H 1.54 -2.56 1.05", "C 3.10 -0.10 -0.56", "H 2.61 1.98 0.98", "H 3.35 2.45 -0.56", "H 1.70 2.90 -0.22", "H 2.80 -1.11 -0.84", "H 3.96 0.23 -1.16", "H 3.46 -0.13 0.47", "C -0.67 2.89 -0.73", "C -1.43 2.54 1.45", "H -0.24 2.47 -1.65", "H -1.66 3.28 -0.99", "H -0.06 3.77 -0.45", "H -2.38 2.98 1.10", "H -1.67 1.84 2.24", "H -0.85 3.37 1.88", "C -2.62 -1.51 -0.98", "C -2.84 0.81 -1.53", "H -3.44 -1.72 -1.67", "H -1.95 -2.37 -0.94", "H -3.07 -1.38 0.01", "H -3.71 0.47 -2.10", "H -2.39 1.65 -2.04", "H -3.19 1.15 -0.55", "Ga 1.06 -2.81 -2.50", "O -0.07 0.96 -3.50", "O -1.95 -1.21 -4.39", "O 2.01 3.05 -3.19", "O 0.42 -1.91 -3.91", "O 2.96 -0.11 -3.75", "O 5.66 -0.95 -2.98", "O 2.89 -2.92 -2.21", "O -3.44 4.38 -2.16", "Zn 3.98 -1.66 -2.93", "O -0.85 4.00 -3.67", "O -6.82 4.90 -1.20", "Zn -5.89 0.71 -3.64", "Zn -3.82 -1.13 -4.33", "Ga -0.66 -2.14 -5.46", "O -3.02 2.75 -4.71", "Ga 0.89 4.48 -3.54", "Ga -2.68 4.36 -3.77", "In -5.39 4.11 -2.38", "In -0.93 2.26 -4.94", "Ga 2.45 -0.36 -5.52", "In 3.24 3.12 -4.94", "O -6.03 2.55 -3.56", "O -4.85 0.59 -5.32"]}, "run_times": ["the ground state of a slab in VASP, in PBEsol and then r²SCAN and then HSE06, with its answer to a field (131 atoms): 2,764 s on 16 vCPUs (AMD EPYC).", "a core hole of a slab in VASP, in PBEsol and then r²SCAN and then HSE06, 9 runs (131 atoms): 1,491 to 2,641 s each on 16 vCPUs (AMD EPYC, Intel Xeon)."]}